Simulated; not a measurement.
{"formula": "CaCuCrSe3", "space_group": "P2_1/m", "property": "band gap", "method": {"name": "HSE06, without phonons or spin–orbit coupling", "program": "dft", "known_error": "In our tests on 44 magnetic insulators of 3d metals, HSE06 missed the measured gap, mostly an edge of absorption, by 0.7 eV on average, and was usually too wide."}, "notes": ["Whether the gap is direct is judged in the zone of the magnetic cell, which is twice as large as the crystal's primitive cell and folds its bands.", "HSE06 can open a false gap in a magnetic chalcogenide, pnictide or intermetallic compound of V, Cr, Fe, Co or Ni that is really a metal, or make a real gap far too wide: in one of our tests three times the measured one.", "The remaining notes are on the crystal's structure and ground state.", "r²SCAN can choose the wrong magnetic order, or give one to a crystal that really has none."], "caution": "The crystal's structure or ground state is in some doubt; see the notes after the results.", "structure": {"cell": {"a": 7.676, "b": 3.832, "c": 8.618, "beta": 104}, "sites": [["Ca", "2e", 0.1946, 0.25, 0.2567], ["Cu", "2e", 0.0769, 0.25, 0.5842], ["Cr", "2e", 0.6682, 0.25, 0.1569], ["Se", "2e", 0.1137, 0.25, 0.8715], ["Se", "2e", 0.5588, 0.25, 0.854], ["Se", "2e", 0.7426, 0.25, 0.4675]], "relaxed_in": "r²SCAN", "starting_structure": "a calculated one from the Open Quantum Materials Database"}, "values": {"band_gap_eV": 0.9, "gap_type": "indirect", "least_direct_gap_eV": 1.12}, "ground_state": {"method": "r²SCAN", "program": "dft", "energy_above_hull_meV_per_atom": 64, "band_gap_eV": 0.3, "magnetic_order": "antiferromagnetic"}, "notes_on_the_results": {"notes": ["The remaining notes are on the crystal's structure and ground state.", "Calculated moments can open a gap as narrow as this crystal's in one that is really a metal, as r²SCAN's do in TaSe₂, though a real gap may also be wider."]}, "run_times": {"this_property": ["HSE06 single point with band energies, 2 runs (24 atoms, 18 k-points, bands at 9 k-points, spin-polarised): 66 to 69 s each on 32 vCPUs (AMD EPYC).", "PBEsol+U single point, 6 runs (24 atoms, 8 k-points, spin-polarised): 14 to 21 s each on 4 vCPUs (AMD EPYC), summing to 1.8 min.", "PBEsol+U search for the lowest filling of the orbitals (24 atoms, 8 k-points, spin-polarised, light settings): 2.4 min on 4 vCPUs (AMD EPYC).", "Together these used 89 vCPU-minutes."]}}